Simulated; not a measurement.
{"formula": "Mg3(BO3)F3", "space_group": "P6_3/m", "property": "point defect", "of": {"defect": "Li on Mg's site"}, "method": {"name": "r²SCAN supercell at one k-point, searched from several starting structures in PBEsol, corrected for its size, and set against HSE06's band edges", "program": "VASP 6.6.1, with our DFT code for the band edges and the permittivity, and pydefect 0.10.1 for the correction", "known_error": "Twenty-four acceptors' levels were 0.26 eV from measured ones on average, and mostly too deep; formation energies were 0.5 eV off for Schottky and Frenkel pairs, nearly all in halides, and a like calculation of neutral oxygen vacancies was 0.8 eV off."}, "notes": ["Charges from +3 to −1 were calculated, in a supercell of 120 atoms whose images lie 10.8 Å apart. There, at one mean-value k-point, away from Γ, VASP relaxed 14 defect structures with PBEsol, and then, with r²SCAN, the best at each charge that the defect held. A relaxation stops, often at its first step in the second functional, once it is predicted to gain under 4 meV more in the first or 8 meV in the second, and that gain is counted. One that runs out of steps may have up to 50 meV left. The size correction (after Kumagai and Oba) uses a static permittivity of 5.3 to 5.6 by axis.", "Only the nearest neighbours are listed, so longer bonds may be left out.", "The remaining notes are on the crystal's structure and ground state.", "The gap in r²SCAN is typically 20 to 30% too narrow, by our tests."], "caution": "Some of these results are doubtful; see the notes after them.", "structure": {"cell": {"a": 8.806, "c": 3.088}, "sites": [["Mg", "6h", 0.367, 0.0299, 0.25], ["B", "2c", "1/3", "2/3", 0.25], ["O", "6h", 0.1545, 0.6042, 0.25], ["F", "6h", 0.3, 0.2101, 0.25]], "relaxed_in": "r²SCAN", "starting_structure": "a calculated one from the Materials Project"}, "values": {"stable_charges": null, "transition_levels": null, "formation_energy_with_fermi_level_at_valence_band_top_eV": null, "formation_energy_with_fermi_level_in_mid_gap_eV": null}, "ground_state": {"method": "r²SCAN", "program": "our DFT code", "energy_above_hull_meV_per_atom": 0, "magnetic_order": "none"}, "notes_on_the_results": {"notes": ["The band edges are HSE06's, by our DFT code, 7.6 eV apart. Aligned by the mean electrostatic potential, HSE06's valence-band top lies 0.94 eV below r²SCAN's, and its conduction-band bottom 0.24 eV above r²SCAN's, whose gap is 6.41 eV with the supercell's settings. Unless it is said below, a deep level stays put while those edges move, so its depth changes by that edge's shift.", "The defect's levels aren't settled, since at a charge of +3, +2 and 0 a run didn't finish or didn't settle.", "The study goes on without counting those runs of the defect, so none of the numbers below is settled. That leaves no calculated state at a charge of +3 and +2, though one there may be stable. It may lie far lower, so any formation energy below may be far too high, and any charge beyond those that were calculated is a guess. As the Fermi level rises through the gap, the defect's charge goes from 0 to −1. (0/−1) lies 2.58 eV above the valence-band top and 5.01 eV below the conduction-band bottom: its hole traps itself on a single O (one with 1 B, 1 Li and 2 Mg neighbours). That comes from the closed shell's own orbital, counted from the band edge, which avoids the self-interaction that spreads such a carrier. This level moves with that edge, so HSE06's shift is no part of its depth.", "At a charge of −1, it has 3 F at 1.91 to 1.99 Å and 3 O at 2.19 to 2.27 Å, where Mg had 3 F at 1.95 to 1.99 Å and 3 O at 2.10 Å. At a charge of 0 the defect has the trapped hole. 77% of its orbital is on one O, with 14% on another O nearby. The first O's bond to B, of 1.37 Å, lengthens by 0.04 Å, its 2 bonds to Mg, of 2.06 Å, lengthen by 0.16 Å, and its bond to Li, of 2.19 Å, lengthens by 0.35 Å. The O moves 0.19 Å relative to those neighbours.", "Formation energy, not settled: 0.15 eV with the Fermi level in mid-gap (1.37 eV at the valence-band top and −3.64 eV at the conduction-band bottom), under the conditions of growth that favour the defect most, with chemical potentials, counted from the elements at 0 K, of −3.26 eV for Li and −5.34 eV for Mg, in equilibrium with O₂ gas at 1000 K and 1 bar, solid MgF₂ from the Materials Project, solid LiF from the Materials Project and solid Li₃B₇O₁₂ from the Materials Project. Where the energy is below zero, the defect would form until it had moved the Fermi level.", "At a charge of 0 the defect can capture an electron from the conduction-band bottom, which frees 5.01 eV. Its luminescence isn't settled, since its levels aren't, so these numbers are only for information. The atoms then move, by 2.0 amu^½ Å in mass-weighted distance, and give 1.65 eV to phonons, so the emission peaks at 3.36 eV. Of that relaxation, 0.45 eV is the correction for the cell's size, mostly for the ions' polarisation beyond it. The motion and its forces are only those within the cell. By the forces that set off that motion, the phonons' mean energy is 92 meV, and so the Huang–Rhys factor is 18. That makes the band 0.92 eV wide at half its height in the cold, and 0.94 eV at 300 K. The two states' parabolas cross 1.7 eV up, which is the classical barrier to capture without light. Any error in HSE06's gap passes into these energies.", "At a charge of +3 and +2 at least one starting structure didn't settle, or rearranged the whole cell, and is left out.", "These further numbers aren't settled. A state at a charge of +1 isn't counted, since this method can't put a further, loosely held hole on the same footing as the trapped first one. If it is counted, then by r²SCAN's own states, at +1 and −1, without the trapped one, (+1/−1) lies 1.15 eV above the valence-band top."]}, "run_times": {"this_property": ["Our DFT code, r²SCAN single point (20 atoms, 72 k-points): 12 s on 4 vCPUs (Intel Xeon).", "Our DFT code, HSE06 single point with band energies (20 atoms, 54 k-points, bands at 1 k-point): 32 s on 16 vCPUs (AMD EPYC).", "Our DFT code, r²SCAN single point with band energies (20 atoms, 160 k-points, bands at 4 k-points): 13 s on 4 vCPUs (Intel Xeon).", "Our DFT code, r²SCAN DFPT Γ-point phonons, permittivity and Born charges with their ground state (20 atoms, 72 k-points, further k-points of its own for the field's response): 29 s on 16 vCPUs (AMD EPYC).", "pydefect, finite-size charge corrections, 20 runs: 2 to 4 s each on 4 vCPUs (AMD EPYC), summing to 52 s.", "Its runs, timed or not, include those on the perfect crystal, and any on an element, but not those behind its hull of competing phases."]}}